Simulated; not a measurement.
{"formula": "Cu3Ag", "space_group": "C2/m", "property": "Bader charges", "method": {"name": "r²SCAN, with Bader's analysis of the density", "program": "our DFT code", "known_error": "In our tests on over 100 crystals, our DFT code's and VASP's mean charges of an element differed by 0.01 e in the median, and by about 0.3 e at most, in perchlorates, where our DFT code's match a calculation with all the electrons."}, "notes": ["A Bader charge is not an oxidation state: in a salt it's usually smaller, and in an alloy it also counts how the atoms share the space.", "Our own script averages the atoms' charges, and gives any maximum of the density on a bond between two like atoms of a non-metal or metalloid to those atoms.", "Electrons between the atoms, as in an electride, count as an atom's unless the density has a maximum there."], "caution": "The crystal's structure or ground state is in some doubt; see the notes after the results.", "structure": {"cell": {"a": 11.142, "b": 2.686, "c": 8.816, "beta": 127.95}, "sites": [["Cu", "2a", 0, 0, 0], ["Cu", "2d", 0, 0.5, 0.5], ["Cu", "4i", 0.134, 0, 0.3897], ["Cu", "4i", 0.2572, 0, 0.7423], ["Ag", "4i", 0.3832, 0, 0.1379]], "relaxed_in": "r²SCAN", "starting_structure": "a calculated one from the Open Quantum Materials Database"}, "values": {"mean_charges_e": {"Cu": 0.03, "Ag": -0.1}, "mean_basin_volumes_Å3": {"Cu": 12.2, "Ag": 15.5}}, "ground_state": {"method": "r²SCAN", "program": "our DFT code", "energy_above_hull_meV_per_atom": 100, "magnetic_order": "none"}, "notes_on_the_results": {"notes": ["The remaining notes are on the crystal's structure and ground state.", "Another structure of this formula, one from OQMD in space group P4/nmm, lies 42 meV per atom below the crystal."]}, "run_times": {"this_property": ["Our DFT code, r²SCAN single point with Bader charges (8 atoms, 864 k-points): 25 s on 16 vCPUs (Intel Xeon)."]}}